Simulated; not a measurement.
{"formula": "Ag3Zn2Al", "space_group": "Cmmm", "property": "orbital make-up of the electronic states", "method": {"name": "r²SCAN, with Löwdin's projections of the states", "program": "our DFT code", "known_error": "In our tests on 61 crystals, our DFT code and VASP agreed within 0.05 eV on a centre and 1 point on a share nine times in ten, but another choice of orbitals often changes a share by 10 to 60% of itself, and typically moves a centre by 0.1 eV, or by 0.3 for an early metal's d and 0.7 for a metal's p."}, "notes": ["Our DFT code projects the states on free atoms' orbitals, made orthogonal by Löwdin's method, and our own script averages over energy, so counts and shares are approximate.", "A shell's centre is the mean energy of the middle 80% of its filled states, over all its element's atoms, and its marks are the means around their 10% and 90% points. Its count includes its share of the bonds, so a formally empty shell has one too.", "In our tests against measurement (in arXiv:1505.05245 and arXiv:2007.11150), r²SCAN put the d states of Zn and Cd 1.6 to 3.2 eV too high.", "Energies are from the Fermi level, and states are counted down to −12 eV, or −17 for Zn 3d and Al 3p. A shell may have gaps between its marks, so its centre is a mean and needn't be a level. Weight in a distant band can pull a mark far out, and the centre too.", "Densities of states are of both spins, and are converged to about 5%, except beside narrow peaks and in dips. Those at the Fermi level are averaged over about 0.1 eV, so beside a steep edge they take in its tail."], "caution": "Some of these results are doubtful; see the notes after them.", "structure": {"cell": {"a": 4.407, "b": 13.229, "c": 6.448}, "sites": [["Ag", "4k", 0, 0, 0.2505], ["Ag", "8n", 0, 0.3334, 0.2466], ["Zn", "2b", 0.5, 0, 0], ["Zn", "2c", 0.5, 0, 0.5], ["Zn", "4i", 0, 0.1654, 0], ["Al", "4j", 0, 0.1674, 0.5]], "relaxed_in": "r²SCAN", "starting_structure": "a calculated one from the Alexandria database"}, "values": {"filled_shells": {"Ag 4d": {"electrons_per_atom": 9.8, "centre_eV": -5.77, "lower_mark_eV": -7.2, "upper_mark_eV": -4.7}, "Zn 3d": {"electrons_per_atom": 10.0, "centre_eV": -8.01, "lower_mark_eV": -8.3, "upper_mark_eV": -7.0}, "Al 3p": {"electrons_per_atom": 2.9, "centre_eV": -3.92, "lower_mark_eV": -7.9, "upper_mark_eV": -0.8}}, "states_at_the_fermi_level_per_eV_per_atom": 0.2, "mean_states_per_eV_per_atom_in_ranges_from_the_fermi_level": {"−1.5 to 0 eV": 0.25, "−0.3 to 0 eV": 0.21, "0 to 0.3 eV": 0.19, "0 to 1.5 eV": 0.21}, "shares_at_the_fermi_level_percent": {"Al 3p": 26, "Ag 4d": 8, "Zn 3d": 1, "the rest": 65}, "states_at_the_fermi_level_per_eV_per_atom_of_its_element": {"Ag 4d": 0.033, "Zn 3d": 0.004, "Al 3p": 0.31}}, "ground_state": {"method": "r²SCAN", "program": "our DFT code", "energy_above_hull_meV_per_atom": 23, "magnetic_order": "none"}, "notes_on_the_results": {"notes": ["Within 1.5 eV of the Fermi level the density of states, per eV and atom and averaged over about 0.1 eV, is highest (0.33) at the upper end of that range. Within 1.5 eV of the Fermi level it is lowest (0.17) at +0.80 eV.", "The rest of the states lies in shells that aren't named, such as most elements' outer s, or in no orbital, as between the atoms. At the Fermi level it is so large that the named shells are a poor description. Most metals' empty p shells aren't projected on, so their neighbours' counts and shares take in part of that weight."]}, "run_times": {"this_property": ["Our DFT code, r²SCAN single point with density of states (12 atoms, 486 k-points, 2,560-point k-mesh for the density of states): 42 s on 16 vCPUs (AMD EPYC)."]}}